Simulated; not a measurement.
{"formula": "ReOF4", "space_group": "C2/c", "property": "Bader charges", "method": {"name": "r²SCAN+rVV10, with Bader's analysis of the density", "program": "our DFT code", "known_error": "In our tests on over 100 crystals, our DFT code's and VASP's mean charges of an element differed by 0.01 e in the median, and by about 0.3 e at most, in perchlorates, where our DFT code's match a calculation with all the electrons."}, "notes": ["Sites are numbered by element in the order of the structure's list, and are given only where an element's atoms differ by 0.05 e or more.", "A Bader charge is not an oxidation state: in a salt it's usually smaller, and in an alloy it also counts how the atoms share the space.", "Our own script averages the atoms' charges, and gives any maximum of the density on a bond between two like atoms of a non-metal or metalloid to those atoms.", "The values leave out spin–orbit coupling.", "The remaining notes are on the crystal's structure and ground state.", "Without a U, the gap in r²SCAN+rVV10 of a compound with moments on an open d shell can be several times too narrow.", "With spin–orbit coupling a gap in r²SCAN+rVV10 is usually too narrow, so it needn't be nearer the real one than the gap without.", "The magnetic orders were compared without spin–orbit coupling, which is strong on Re, and can change which is lowest.", "r²SCAN+rVV10 can choose the wrong magnetic order, or give one to a crystal that really has none."], "caution": "The crystal's structure or ground state is in some doubt; see the notes after the results.", "values": {"mean_charges_e": {"Re": 3.04, "O": -0.62, "F": -0.6}, "charges_of_unlike_sites_e": {"F1": -0.58, "F2": -0.58, "F3": -0.67, "F4": -0.67, "F5": -0.57, "F6": -0.58, "F7": -0.59, "F8": -0.58}, "mean_basin_volumes_Å3": {"Re": 9.8, "O": 15.7, "F": 13.9}}, "structure": {"cell": {"a": 18.203, "b": 5.491, "c": 14.286, "beta": 113.59}, "sites": [["Re", "8f", 0.1102, 0.0867, 0.181], ["Re", "8f", 0.136, 0.4126, 0.8921], ["O", "8f", 0.1309, 0.1284, 0.6152], ["O", "8f", 0.1772, 0.375, 0.4782], ["F", "8f", 0.0015, 0.1453, 0.1084], ["F", "8f", 0.0373, 0.3544, 0.8973], ["F", "8f", 0.0794, 0.3862, 0.2739], ["F", "8f", 0.0794, 0.1123, 0.7715], ["F", "8f", 0.1306, 0.3662, 0.1231], ["F", "8f", 0.1724, 0.1302, 0.9676], ["F", "8f", 0.2096, 0.3591, 0.834], ["F", "8f", 0.2051, 0.1409, 0.2941]], "relaxed_in": "r²SCAN+rVV10", "starting_structure": "a measured one from the Crystallography Open Database"}, "ground_state": {"method": "r²SCAN+rVV10", "program": "our DFT code", "energy_above_hull_meV_per_atom": 0, "magnetic_order": "antiferromagnetic", "kind_of_order_is_decided_in_this_method": false}, "notes_on_the_results": {"notes": ["The remaining notes are on the crystal's structure and ground state.", "Its volume ends 8% smaller than in the measured structure from which it began. The calculation leaves out thermal and zero-point expansion.", "The magnetic order is undecided, since the lowest states are too close to rank with confidence.", "The ground state's band edges weren't searched for again with spin–orbit coupling, so its gap with that may be too wide."]}, "run_times": {"this_property": ["Our DFT code, r²SCAN+rVV10 single point with Bader charges (48 atoms, 54 k-points, spin-polarised): 2.8 min on 16 vCPUs (AMD EPYC)."]}}